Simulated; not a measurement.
{"formula": "Ta7Ir6B8", "space_group": "P6/m", "property": "shifts of the vibrations at Γ with pressure", "method": {"name": "harmonic modes at Γ, from force constants by perturbation theory in r²SCAN, in cells with 2% less and more volume, with the shape and atoms relaxed", "program": "The DFT code, with our own scripts for the modes and their slopes", "known_error": "In our only test on a metal, Sb, the slope was nearly twice the measured one, while in 14 insulators without moments, half of 62 measured slopes, all under 10 cm⁻¹ per GPa, were met within 0.4."}, "notes": ["A Grüneisen parameter is −d ln ν/d ln V, and a slope is that times the frequency over the bulk modulus, both at zero pressure and 0 K.", "In our tests, two codes' Grüneisen parameters differed by up to 0.15 for lines above 170 cm⁻¹, and mostly by up to 0.4 for those from 90 to 150, and none under 90 was compared. For a line near 90 cm⁻¹ that pressure softens fast, they were −5.9 and −4.4.", "In our tests on 20 non-magnetic metals in r²SCAN, 1.5 times the k-points along each axis changed the highest line's Grüneisen parameter by 3% or less in 18, and by 10 and 14% in the other two.", "The k-points can move a metal's low modes far: in our tests a denser mesh raised one by half in one metal, and made a large imaginary one real in another.", "The values leave out spin–orbit coupling."], "caution": "Some of these results are doubtful; see the notes after them.", "values": {"highest_mode_slope_cm-1_per_GPa": 4.2, "highest_mode_gruneisen_parameter": 1.89, "least_gruneisen_parameter_of_modes_from_50_cm-1": 1.05, "modes": [{"frequency_cm-1": 74, "symmetry": "E1g", "allowed_in": "Raman", "gruneisen_parameter": 4.9, "slope_cm-1_per_GPa": 1.1, "kinetic_energy_and_motion": "Ir 91%"}, {"frequency_cm-1": 88, "symmetry": "E2u", "allowed_in": "neither Raman nor infrared", "gruneisen_parameter": 3.6, "slope_cm-1_per_GPa": 1.0, "kinetic_energy_and_motion": "Ir 96%"}, {"frequency_cm-1": 93, "symmetry": "Bg", "allowed_in": "neither Raman nor infrared", "gruneisen_parameter": 2.6, "slope_cm-1_per_GPa": 0.8, "kinetic_energy_and_motion": "Ir 98%"}, {"frequency_cm-1": 95, "symmetry": "Au", "allowed_in": "infrared", "gruneisen_parameter": 3.8, "slope_cm-1_per_GPa": 1.1, "kinetic_energy_and_motion": "Ir 52%, Ta 46%"}, {"frequency_cm-1": 111, "symmetry": "E1u", "allowed_in": "infrared", "gruneisen_parameter": 2.1, "slope_cm-1_per_GPa": 0.7, "kinetic_energy_and_motion": "Ta 66%, Ir 33%"}, {"frequency_cm-1": 112, "symmetry": "Bu", "allowed_in": "neither Raman nor infrared", "gruneisen_parameter": 1.2, "slope_cm-1_per_GPa": 0.4, "kinetic_energy_and_motion": "Ir 88%"}, {"frequency_cm-1": 119, "symmetry": "Ag", "allowed_in": "Raman", "gruneisen_parameter": 1.7, "slope_cm-1_per_GPa": 0.6, "kinetic_energy_and_motion": "Ta 82%, Ir 17%"}, {"frequency_cm-1": 122, "symmetry": "E2g", "allowed_in": "Raman", "gruneisen_parameter": 1.5, "slope_cm-1_per_GPa": 0.6, "kinetic_energy_and_motion": "Ir 64%, Ta 34%"}, {"frequency_cm-1": 129, "symmetry": "E1g", "allowed_in": "Raman", "gruneisen_parameter": 2.4, "slope_cm-1_per_GPa": 1.0, "kinetic_energy_and_motion": "Ta 89%"}, {"frequency_cm-1": 140, "symmetry": "Bg", "allowed_in": "neither Raman nor infrared", "gruneisen_parameter": 2.4, "slope_cm-1_per_GPa": 1.0, "kinetic_energy_and_motion": "Ta 99%"}, {"frequency_cm-1": 141, "symmetry": "Bu", "allowed_in": "neither Raman nor infrared", "gruneisen_parameter": 2.2, "slope_cm-1_per_GPa": 1.0, "kinetic_energy_and_motion": "Ta 85%"}, {"frequency_cm-1": 143, "symmetry": "E2u", "allowed_in": "neither Raman nor infrared", "gruneisen_parameter": 2.3, "slope_cm-1_per_GPa": 1.0, "kinetic_energy_and_motion": "Ta 96%"}, {"frequency_cm-1": 145, "symmetry": "E2g", "allowed_in": "Raman", "gruneisen_parameter": 2.0, "slope_cm-1_per_GPa": 0.9, "kinetic_energy_and_motion": "Ta 76%, Ir 22%"}, {"frequency_cm-1": 149, "symmetry": "Au", "allowed_in": "infrared", "gruneisen_parameter": 2.4, "slope_cm-1_per_GPa": 1.1, "kinetic_energy_and_motion": "Ta 99%"}, {"frequency_cm-1": 157, "symmetry": "Ag", "allowed_in": "Raman", "gruneisen_parameter": 2.5, "slope_cm-1_per_GPa": 1.2, "kinetic_energy_and_motion": "Ta 61%, Ir 39%"}, {"frequency_cm-1": 158, "symmetry": "E1u", "allowed_in": "infrared", "gruneisen_parameter": 2.4, "slope_cm-1_per_GPa": 1.2, "kinetic_energy_and_motion": "Ta 66%, Ir 32%"}, {"frequency_cm-1": 166, "symmetry": "E2g", "allowed_in": "Raman", "gruneisen_parameter": 2.1, "slope_cm-1_per_GPa": 1.1, "kinetic_energy_and_motion": "Ta 71%, Ir 27%"}, {"frequency_cm-1": 168, "symmetry": "E1u", "allowed_in": "infrared", "gruneisen_parameter": 1.8, "slope_cm-1_per_GPa": 0.9, "kinetic_energy_and_motion": "Ir 68%, Ta 32%"}, {"frequency_cm-1": 170, "symmetry": "Ag", "allowed_in": "Raman", "gruneisen_parameter": 1.67, "slope_cm-1_per_GPa": 0.9, "kinetic_energy_and_motion": "Ir 58%, Ta 42%"}, {"frequency_cm-1": 182, "symmetry": "Bu", "allowed_in": "neither Raman nor infrared", "gruneisen_parameter": 1.78, "slope_cm-1_per_GPa": 1.0, "kinetic_energy_and_motion": "Ta 94%"}, {"frequency_cm-1": 188, "symmetry": "E1u", "allowed_in": "infrared", "gruneisen_parameter": 2.02, "slope_cm-1_per_GPa": 1.2, "kinetic_energy_and_motion": "Ta 80%, Ir 20%"}, {"frequency_cm-1": 206, "symmetry": "E2g", "allowed_in": "Raman", "gruneisen_parameter": 1.92, "slope_cm-1_per_GPa": 1.2, "kinetic_energy_and_motion": "Ir 85%"}, {"frequency_cm-1": 212, "symmetry": "Bu", "allowed_in": "neither Raman nor infrared", "gruneisen_parameter": 1.67, "slope_cm-1_per_GPa": 1.1, "kinetic_energy_and_motion": "Ir 91%"}, {"frequency_cm-1": 221, "symmetry": "Ag", "allowed_in": "Raman", "gruneisen_parameter": 1.98, "slope_cm-1_per_GPa": 1.4, "kinetic_energy_and_motion": "Ir 86%"}, {"frequency_cm-1": 370, "symmetry": "E1u", "allowed_in": "infrared", "gruneisen_parameter": 2.57, "slope_cm-1_per_GPa": 3.0, "kinetic_energy_and_motion": "B 97%; stretches Ta–B and Ir–B"}, {"frequency_cm-1": 380, "symmetry": "E2g", "allowed_in": "Raman", "gruneisen_parameter": 2.43, "slope_cm-1_per_GPa": 2.9, "kinetic_energy_and_motion": "B 96%; stretches Ta–B and Ir–B"}, {"frequency_cm-1": 429, "symmetry": "E1u", "allowed_in": "infrared", "gruneisen_parameter": 1.89, "slope_cm-1_per_GPa": 2.5, "kinetic_energy_and_motion": "B 97%; shifts B₆ groups"}, {"frequency_cm-1": 492, "symmetry": "Au", "allowed_in": "infrared", "gruneisen_parameter": 2.73, "slope_cm-1_per_GPa": 4.2, "kinetic_energy_and_motion": "B 99%; stretches Ir–B"}, {"frequency_cm-1": 493, "symmetry": "E2g", "allowed_in": "Raman", "gruneisen_parameter": 1.37, "slope_cm-1_per_GPa": 2.1, "kinetic_energy_and_motion": "B 99%; bends B₆ groups"}, {"frequency_cm-1": 498, "symmetry": "Bg", "allowed_in": "neither Raman nor infrared", "gruneisen_parameter": 2.74, "slope_cm-1_per_GPa": 4.2, "kinetic_energy_and_motion": "B 99%; stretches Ir–B"}, {"frequency_cm-1": 527, "symmetry": "Ag", "allowed_in": "Raman", "gruneisen_parameter": 1.09, "slope_cm-1_per_GPa": 1.8, "kinetic_energy_and_motion": "B 99%; turns B₆ groups"}, {"frequency_cm-1": 529, "symmetry": "Bu", "allowed_in": "neither Raman nor infrared", "gruneisen_parameter": 1.05, "slope_cm-1_per_GPa": 1.7, "kinetic_energy_and_motion": "B 99%; bends B₆ groups"}, {"frequency_cm-1": 536, "symmetry": "Au", "allowed_in": "infrared", "gruneisen_parameter": 2.0, "slope_cm-1_per_GPa": 3.3, "kinetic_energy_and_motion": "B 95%; shifts B₆ groups"}, {"frequency_cm-1": 546, "symmetry": "E1g", "allowed_in": "Raman", "gruneisen_parameter": 1.87, "slope_cm-1_per_GPa": 3.2, "kinetic_energy_and_motion": "B 98%; turns B₆ groups"}, {"frequency_cm-1": 565, "symmetry": "Bg", "allowed_in": "neither Raman nor infrared", "gruneisen_parameter": 1.56, "slope_cm-1_per_GPa": 2.8, "kinetic_energy_and_motion": "B 100%; bends B₆ groups"}, {"frequency_cm-1": 568, "symmetry": "Ag", "allowed_in": "Raman", "gruneisen_parameter": 1.9, "slope_cm-1_per_GPa": 3.4, "kinetic_energy_and_motion": "B 100%; stretches B–B symmetrically"}, {"frequency_cm-1": 569, "symmetry": "E2u", "allowed_in": "neither Raman nor infrared", "gruneisen_parameter": 1.62, "slope_cm-1_per_GPa": 2.9, "kinetic_energy_and_motion": "B 100%; bends B₆ groups"}, {"frequency_cm-1": 621, "symmetry": "E1u", "allowed_in": "infrared", "gruneisen_parameter": 1.5, "slope_cm-1_per_GPa": 2.9, "kinetic_energy_and_motion": "B 99%; stretches B–B"}, {"frequency_cm-1": 665, "symmetry": "E2g", "allowed_in": "Raman", "gruneisen_parameter": 1.71, "slope_cm-1_per_GPa": 3.5, "kinetic_energy_and_motion": "B 99%; stretches B–B"}, {"frequency_cm-1": 710, "symmetry": "Bu", "allowed_in": "neither Raman nor infrared", "gruneisen_parameter": 1.89, "slope_cm-1_per_GPa": 4.2, "kinetic_energy_and_motion": "B 100%; stretches B–B antisymmetrically"}], "bulk_modulus_GPa": 321, "percent_change_of_axes_for_1_percent_of_volume": {"a": 0.27, "c": 0.46}}, "structure": {"cell": {"a": 9.228, "c": 3.384}, "sites": [["Ta", "1a", 0, 0, 0], ["Ta", "6j", 0.0818, 0.3607, 0], ["Ir", "6k", 0.1542, 0.6407, 0.5], ["B", "2c", "1/3", "2/3", 0], ["B", "6k", 0.0683, 0.8428, 0.5]], "relaxed_in": "r²SCAN", "starting_structure": "a calculated one from the Materials Cloud three-dimensional crystals database, as copied in the data set Massive Atomic Diversity"}, "ground_state": {"method": "r²SCAN", "program": "dft", "energy_above_hull_meV_per_atom": 68, "magnetic_order": "none"}, "notes_on_the_results": {"notes": ["If it's really a metal, free electrons largely hide the infrared lines.", "Its harmonic spectrum, by frozen waves, has a mode of 110i cm⁻¹ at L, so the crystal may distort at 0 K, and all of this is for the undistorted structure."]}, "run_times": {"this_property": ["r²SCAN relaxation in a fixed cell, 7 runs (21 atoms, 540 k-points): from 13 s to 40 s (both of those: 3 steps) on 16 vCPUs, summing to 3.1 min.", "r²SCAN DFPT Γ-point phonons with their ground state, 3 runs (21 atoms, 540 k-points): 34 min to 1.7 h each on 16 vCPUs, summing to 3.4 h.", "Together these used 55 vCPU-hours."]}}